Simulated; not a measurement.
{"formula": "Cu3As", "space_group": "P-3m1", "property": "band gap", "method": {"name": "HSE06, without phonons or spin–orbit coupling", "program": "dft", "known_error": "In our tests HSE06 closed several narrow gaps, of up to 0.3 eV, and an optical one of 0.75 eV. A zero can also be false where the real crystal has a lower symmetry."}, "caution": "The crystal's structure or ground state is in some doubt; see the notes after the results.", "structure": {"cell": {"a": 4.113, "c": 7.547}, "sites": [["Cu", "2c", 0, 0, 0.1669], ["Cu", "2d", "1/3", "2/3", -0.0195], ["Cu", "2d", "1/3", "2/3", 0.6419], ["As", "2d", "1/3", "2/3", 0.3039]], "relaxed_in": "r²SCAN", "starting_structure": "a calculated one from the Alexandria database"}, "values": {"band_gap_eV": 0.0}, "ground_state": {"method": "r²SCAN", "program": "dft", "energy_above_hull_meV_per_atom": 59, "band_gap_eV": 0.0, "magnetic_order": "none"}, "notes_on_the_results": {"notes": ["The remaining notes are on the crystal's structure and ground state.", "Another structure of this formula, a measured one (COD 9008266) in space group I-43d, lies 52 meV per atom below the crystal."]}, "run_times": {"this_property": ["HSE06 single point with band energies (8 atoms, 196 k-points, bands at 5 k-points): 50 s on 16 vCPUs (Intel Xeon)."]}}